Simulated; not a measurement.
{"formula": "C9H12N4O2S", "space_group": "C2/m", "property": "effective masses", "method": {"name": "r²SCAN+rVV10 without spin–orbit coupling or phonons, as the bare bands' conductivity masses, averaged over each edge's carriers at 300 K", "program": "The DFT code and BoltzTraP2 26.3.1"}, "notes": ["A carrier's mass is the harmonic mean over directions.", "The distance to the next band is the least at one k-point, among the states within 0.1 eV of the edge.", "A density-of-states mass gives the effective density of states at 300 K, and can lie under the conductivity mass where a band isn't parabolic.", "Values are capped at 50 mₑ. A heavier mass is only rough, and the interpolation's noise can make it far too light.", "Coordinates of k are in the reciprocal axes of the conventional cell.", "The remaining notes are on the crystal's structure and ground state.", "In a crystal of molecules, the gap in r²SCAN+rVV10 was typically 35 to 45% narrower than by G₀W₀ in our tests."], "caution": "Some of these results are doubtful; see the notes after them.", "values": {"electron_mass_mₑ": 4.8, "electron_masses_by_direction_mₑ": {"at 9° from a": 2.6, "along b": 8.6, "at 9° from the normal to the ab plane": 8.8}, "electron_density_of_states_mass_mₑ": 8.6, "effective_density_of_conduction_states_at_300_K_per_cm3": 6.4e+20, "conduction_bottom_at": "zone-boundary point k = (0, 0, 0.5)", "distance_to_the_next_conduction_band_eV": 0.03, "hole_mass_mₑ": 30, "hole_masses_by_direction_mₑ": {"at 3° from the normal to the ab plane": 16, "along b": 41, "at 3° from a": "over 50"}, "hole_density_of_states_mass_mₑ": 15, "effective_density_of_valence_states_at_300_K_per_cm3": 1.5e+21, "valence_top_at": "near k = (0, 0.42, 0)", "distance_to_the_next_valence_band_eV": 0.22}, "structure": {"cell": {"a": 17.511, "b": 6.443, "c": 10.937, "beta": 119.59}, "sites": [["C", "4i", 0.0642, 0, 0.3977], ["C", "4i", 0.0904, 0, 0.945], ["C", "4i", 0.188, 0, 0.0269], ["C", "4i", 0.2088, 0, 0.5853], ["C", "4i", 0.234, 0, 0.1729], ["C", "4i", 0.3181, 0, 0.0273], ["C", "4i", 0.3257, 0, 0.2405], ["C", "4i", 0.3429, 0, 0.8195], ["C", "4i", 0.3814, 0, 0.3962], ["H", "4i", -0.0015, 0, 0.3848], ["H", "4i", 0.063, 0, 1.0153], ["H", "4i", 0.2003, 0, 0.2336], ["H", "4i", 0.2179, 0, 0.7816], ["H", "4i", 0.3431, 0, 0.45], ["H", "4i", 0.4337, 0, 0.0264], ["H", "8j", 0.0667, 0.1367, 0.8771], ["H", "8j", 0.0749, 0.1389, 0.3511], ["H", "8j", 0.0758, 0.3642, 0.5717], ["O", "4i", 0.123, 0, 0.5473], ["O", "4i", 0.2375, 0, 0.5056], ["N", "4i", 0.2307, 0, 0.9529], ["N", "4i", 0.2548, 0, 0.7312], ["N", "4i", 0.3679, 0, 0.1668], ["N", "4i", 0.3671, 0, 0.9589], ["S", "4i", 0.4215, 0, 0.7752]], "relaxed_in": "r²SCAN+rVV10", "starting_structure": "a measured one from the Crystallography Open Database"}, "ground_state": {"method": "r²SCAN+rVV10", "program": "dft", "energy_above_hull_meV_per_atom": 173, "magnetic_order": "none"}, "notes_on_the_results": {"notes": ["Holes, whose edge lies at a point near k = (0, 0.42, 0): 15.9 mₑ at 3° from the normal to the ab plane, 40.8 along b and 78 at 3° from a, with a harmonic mean of 30.0. Their density-of-states mass, with all bands and valleys, is 15.1 mₑ. At the edge's own wavevector, the next band lies 0.32 eV lower. Among the states within 0.1 eV of the edge, that vertical distance falls to about 0.22 eV.", "HSE06 puts the conduction bottom at zone-boundary point k = (1, 0, −0.5), so the electrons' masses may differ from these.", "The remaining notes are on the crystal's structure and ground state.", "Its volume ends 8% smaller than in the measured structure from which it began. The calculation leaves out thermal and zero-point expansion."], "on_the_method": {"known_error": "We have no test on crystals of molecules or on bands as narrow as its electrons' and holes', whose masses depend strongly on the functional, and whose real carriers often hop as small polarons."}}, "run_times": {"this_property": ["r²SCAN+rVV10 single point with band energies, 7 runs (56 atoms, 24 k-points): from 7 s (bands at 2 k-points) to 45 s (bands at 320 k-points) on 16 vCPUs (AMD EPYC), summing to 2.9 min.", "BoltzTraP2, band interpolation and Boltzmann transport (56 atoms, 7 bands, 552 irreducible k-points): 15 s on 4 vCPUs (AMD EPYC).", "Together these used 47 vCPU-minutes."]}}